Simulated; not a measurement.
{"formula": "C6H4AgN3O3", "space_group": "P-1", "property": "electric field gradients and quadrupole couplings", "method": {"name": "r²SCAN+rVV10", "program": "dft", "known_error": "In our tests on 74 crystals, 83 quadrupole couplings of various elements lay typically 10% from the measured ones, and within 25% four times in five, though small ones can be far off."}, "notes": ["The gradients are for atoms at rest. Vzz is the tensor's principal value of largest size. A coupling is the size of eQVzz/h, for the isotope's tabulated quadrupole moment Q (Stone, IAEA, INDC(NDS)-0833, 2021). A site's number counts its element's sites in the structure's order.", "Our tests had no ²H, and no ¹⁴N in a molecule. Where water or a CH₃, NH₃ or NH₄ group turns, a measured coupling is an average, and can be far smaller.", "The remaining notes are on the crystal's structure and ground state.", "r²SCAN+rVV10 puts Cu's and Ag's filled d levels too high, so such a compound's gap is typically 0.6 to 1.1 eV too narrow, and can close."], "caution": "Some of these results are doubtful; see the notes after them.", "values": {"sites": {"Ag": {"Vzz_1e21_V_per_m2": 11.6, "asymmetry": 0.82}, "C1": {"Vzz_1e21_V_per_m2": 3.26, "asymmetry": 0.64}, "C2": {"Vzz_1e21_V_per_m2": 3.33, "asymmetry": 0.18}, "C3": {"Vzz_1e21_V_per_m2": 3.49, "asymmetry": 0.72}, "C4": {"Vzz_1e21_V_per_m2": 2.23, "asymmetry": 0.42}, "C5": {"Vzz_1e21_V_per_m2": 3.41, "asymmetry": 0.27}, "C6": {"Vzz_1e21_V_per_m2": 2.76, "asymmetry": 0.5}, "O1": {"Vzz_1e21_V_per_m2": -10.7, "asymmetry": 0.73, "isotope": "17O", "quadrupole_coupling_size_MHz": 6.63, "highest_NQR_line_MHz": 1.83}, "O2": {"Vzz_1e21_V_per_m2": -13.4, "asymmetry": 0.48, "isotope": "17O", "quadrupole_coupling_size_MHz": 8.31, "highest_NQR_line_MHz": 2.39}, "O3": {"Vzz_1e21_V_per_m2": -11.4, "asymmetry": 0.76, "isotope": "17O", "quadrupole_coupling_size_MHz": 7.08, "highest_NQR_line_MHz": 1.95}, "N1": {"Vzz_1e21_V_per_m2": -10.1, "asymmetry": 0.44, "Vzz_axis": "at 57° to its shortest bond (to C)", "isotope": "14N", "quadrupole_coupling_size_MHz": 5.01, "highest_NQR_line_MHz": 4.31}, "N2": {"Vzz_1e21_V_per_m2": -5.71, "asymmetry": 0.34, "Vzz_axis": "at 88° to the line to its nearest atom, an H", "isotope": "14N", "quadrupole_coupling_size_MHz": 2.82, "highest_NQR_line_MHz": 2.36}, "N3": {"Vzz_1e21_V_per_m2": -8.64, "asymmetry": 0.37, "Vzz_axis": "at 57° to its shortest bond (to C)", "isotope": "14N", "quadrupole_coupling_size_MHz": 4.27, "highest_NQR_line_MHz": 3.6}, "H1": {"Vzz_1e21_V_per_m2": 2.7, "asymmetry": 0.08, "isotope": "2H", "quadrupole_coupling_size_MHz": 0.187, "highest_NQR_line_MHz": 0.144}, "H2": {"Vzz_1e21_V_per_m2": 3.48, "asymmetry": 0.16, "isotope": "2H", "quadrupole_coupling_size_MHz": 0.241, "highest_NQR_line_MHz": 0.19}, "H3": {"Vzz_1e21_V_per_m2": 2.73, "asymmetry": 0.07, "isotope": "2H", "quadrupole_coupling_size_MHz": 0.189, "highest_NQR_line_MHz": 0.145}, "H4": {"Vzz_1e21_V_per_m2": 2.94, "asymmetry": 0.19, "isotope": "2H", "quadrupole_coupling_size_MHz": 0.203, "highest_NQR_line_MHz": 0.162}}}, "structure": {"cell": {"a": 4.945, "b": 6.218, "c": 10.696, "alpha": 85.33, "beta": 87.12, "gamma": 85.49}, "sites": [["Ag", "2i", 0.1689, 0.1727, 0.0357], ["C", "2i", 0.1413, 0.7695, 0.7005], ["C", "2i", 0.2721, 0.676, 0.142], ["C", "2i", 0.3102, 0.8228, 0.7915], ["C", "2i", 0.394, 0.4501, 0.684], ["C", "2i", 0.4595, 0.2575, 0.6096], ["C", "2i", 0.4562, 0.5093, 0.2134], ["O", "2i", 0.0483, 0.6193, 0.112], ["O", "2i", 0.3173, 0.8478, 0.3834], ["O", "2i", 0.3733, 0.853, 0.1108], ["N", "2i", 0.1905, 0.5877, 0.644], ["N", "2i", 0.2664, 0.2147, 0.535], ["N", "2i", 0.4911, 0.3167, 0.1653], ["H", "2i", 0.0295, 0.1203, 0.3276], ["H", "2i", 0.0856, 0.3031, 0.5356], ["H", "2i", 0.293, 0.9817, 0.8273], ["H", "2i", 0.2924, 0.0837, 0.4824]], "relaxed_in": "r²SCAN+rVV10", "starting_structure": "a measured one from the Crystallography Open Database"}, "ground_state": {"method": "r²SCAN+rVV10", "program": "dft", "energy_above_hull_meV_per_atom": 225, "magnetic_order": "none"}, "notes_on_the_results": {"notes": ["By Löwdin's projections, N1's p orbital along the axis of Vzz holds 1.61 electrons, and the two across it 1.12 each on average; N2's p orbital along the axis of Vzz holds 1.60 electrons, and the two across it 1.30 each on average; N3's p orbital along the axis of Vzz holds 1.59 electrons, and the two across it 1.15 each on average. These counts move charge from anions to cations, so they compare only between sites with like neighbours, and to about 0.03 electron. In our tests such counts followed large changes of a gradient, but not always those of about 10%.", "Where the asymmetry is near 1, Vzz's sign and axis say little.", "The remaining notes are on the crystal's structure and ground state.", "Its volume ends 5% smaller than in the measured structure from which it began. The calculation leaves out thermal and zero-point expansion."]}, "run_times": {"this_property": ["r²SCAN+rVV10 single point with electric field gradients (34 atoms, 120 k-points): 17 s on 16 vCPUs (AMD EPYC).", "r²SCAN+rVV10 single point (34 atoms, 120 k-points): 24 s on 16 vCPUs (AMD EPYC).", "Together these used 11 vCPU-minutes."]}}